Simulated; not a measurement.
{"formula": "Ti5Fe4In", "space_group": "P4/mmm", "property": "magnetic ground state among collinear orders", "method": {"name": "r²SCAN", "program": "dft", "known_error": "On metals of V to Ni other than oxides and halides in our tests, it told rightly whether a magnet has a net moment or is an antiferromagnet in 82 of 96, made strong magnets' net moments 14% too large on average, and gave moments to 13 of 22 that have no magnetic order. Its competing phases and elements may have used any of our builds. Put on one zero, their energies agreed within 0.13 meV per atom in nine of ten, but about one magnetic run in fifty ended in another state."}, "notes": ["The moments are spins alone, and a site's is that within a sphere whose radius is about 0.4 of its atom's shortest bond.", "A label such as Ti1 counts that element's sites, in the structure's order.", "Moments that are too large can reverse the polarisation's sign, as they do in iron.", "r²SCAN puts the magnetic metals Cr, Fe and Co too low in energy beside many of their compounds, so one that has been made can seem unstable, most of all where that element is among its competing phases.", "In our tests r²SCAN made most magnetic metals' net moments too large, a few by over half. A weak moment can be several times too large, and even a large one may not be real."], "caution": "Some of these results are doubtful; see the notes after them.", "values": {"magnetic_order": "ferrimagnetic", "kind_of_order_is_decided_in_this_method": false, "net_moment_μB_per_formula_unit": 1.7, "magnetisation_T": 0.13, "site_moments_μB": {"Ti1": -0.9, "Ti2": -0.85, "Ti3": -0.67, "Fe1": 1.94, "Fe2": 1.88, "In": 0.03}, "spin_polarisation_at_fermi_level_percent": -20, "list_of_orders": [{"order": "the ground state's order (spins opposed in all of the Fe2–Ti3 pairs at 2.55 Å, all of the Fe1–Ti1 pairs at 2.60 Å, none of the Fe1–Fe1 pairs at 2.99 Å, none at 3.01 Å, none of the Fe1–Fe2 pairs at 3.03 Å and none of the Ti3–Ti3 pairs at 4.33 Å)", "energy_meV_per_magnetic_atom": 0}, {"order": "spins opposed in all of the Fe2–Ti3 pairs at 2.55 Å, all of the Fe1–Ti1 pairs at 2.60 Å, none of the Fe1–Fe1 pairs at 2.99 Å, none at 3.01 Å, none of the Fe1–Fe2 pairs at 3.03 Å and all of the Ti3–Ti3 pairs at 4.33 Å", "energy_meV_per_magnetic_atom": 0.6}, {"order": "spins opposed in all of the Fe2–Ti3 pairs at 2.55 Å, all of the Fe1–Ti1 pairs at 2.60 Å, none of the Fe1–Fe1 pairs at 2.99 Å, none at 3.01 Å, half of the Fe1–Fe2 pairs at 3.03 Å and all of the Ti3–Ti3 pairs at 4.33 Å (0.7 μB on only 4/5 of the Ti)", "energy_meV_per_magnetic_atom": 41}]}, "structure": {"cell": {"a": 3.024, "c": 16.097}, "sites": [["Ti", "1a", 0, 0, 0], ["Ti", "2g", 0, 0, 0.1852], ["Ti", "2g", 0, 0, 0.3673], ["Fe", "2h", 0.5, 0.5, 0.0929], ["Fe", "2h", 0.5, 0.5, 0.281], ["In", "1d", 0.5, 0.5, 0.5]], "relaxed_in": "r²SCAN", "starting_structure": "a calculated one from the Alexandria database"}, "ground_state": {"method": "r²SCAN", "program": "dft", "energy_above_hull_meV_per_atom": 29}, "notes_on_the_results": {"notes": ["By their coarse meshes of k-points, the list's energies can be several meV off.", "The polarisation is averaged over about 0.1 eV, and is negative since it favours the minority spin.", "The magnetic order is undecided, since the lowest states are too close to rank with confidence. One of them has opposed spins and no net moment, and the values are for another.", "This is the lowest state found from 77 collinear starts. The list's distances and energies, per Fe, are from rougher runs with fewer k-points, on the structure relaxed from parallel spins. Some spins of a parallel start turned over by themselves, so there is no relaxed parallel state to compare with. The list leaves out further states, from +41 up."]}}